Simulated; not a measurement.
{"formula": "La4AgN", "space_group": "Pmmn", "property": "plasma frequency and Fermi velocity", "method": {"name": "r²SCAN", "program": "The DFT code and BoltzTraP2 26.3.1", "known_error": "In our tests on 28 metals, its plasma frequencies missed the measured ones by 13% in the median and were mostly too high, most of all in the magnets Fe and FeSn, at 1.7 and 2.6 times the measured."}, "notes": ["BoltzTraP2 interpolated the bands from 690 irreducible k-points. The sums over the Fermi surface are at 300 K, without spin–orbit coupling. The plasma frequency is Drude's, unscreened. All electrons are taken to have one mean free path λ, which isn't calculated. Correlations that make electrons heavier are left out."], "values": {"plasma_frequency_eV": 2.39, "rms_fermi_velocity_1e5_m_per_s": 2.69, "resistivity_times_mean_free_path_1e-16_ohm_m2": 25.0, "lowest_plasma_frequency_eV": 2.16, "highest_plasma_frequency_eV": 2.72, "resistivity_times_mean_free_path_along_best_axis_1e-16_ohm_m2": 20.0, "resistivity_times_mean_free_path_along_worst_axis_1e-16_ohm_m2": 30.3}, "structure": {"origin_choice": 2, "cell": {"a": 5.417, "b": 9.578, "c": 7.231}, "sites": [["La", "2a", 0.25, 0.25, 0.116], ["La", "2b", 0.25, 0.75, 0.1998], ["La", "4e", 0.25, 0.5475, 0.7057], ["Ag", "2a", 0.25, 0.25, 0.5339], ["N", "2b", 0.25, 0.75, 0.8805]], "relaxed_in": "r²SCAN", "starting_structure": "a calculated one from the Alexandria database"}, "ground_state": {"method": "r²SCAN", "program": "dft", "energy_above_hull_meV_per_atom": 78, "magnetic_order": "none"}, "notes_on_the_results": {"notes": ["The plasma frequency is 2.72 eV along a, 2.27 along b and 2.16 along c, with a root mean square of 2.39. On their own k-mesh, these sums have 0.95 states per eV and atom at the Fermi level.", "The resistivity times λ is 20.0 × 10⁻¹⁶ Ω m² along a, 27.1 along b and 30.3 along c, with a harmonic mean of 25.0."]}, "run_times": {"this_property": ["r²SCAN single point with band energies, 7 runs (12 atoms, 120 k-points): from 10 s (bands at 45 k-points) to 29 s (bands at 320 k-points) on 16 vCPUs (AMD EPYC), summing to 2.5 min.", "BoltzTraP2, band interpolation and Boltzmann transport, 4 runs (12 atoms, 10 bands): from 3 s (45 irreducible k-points) to 7 s (690 irreducible k-points) on 4 vCPUs (AMD EPYC), summing to 17 s.", "Together these used 41 vCPU-minutes."]}}